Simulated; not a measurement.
{"property": "adsorption energy", "adsorbate": "F", "adsorbate_name": "fluorine atom", "adsorbate_formula": "F", "surface": "bare Mo(110)", "series": ["Adsorption of single atoms on bare Mo(110), changing the element", "Adsorption of the radicals CH3, NH2, OH and F on bare Mo(110), changing the element", "Adsorption of F on the close-packed faces of bare metals, changing the metal", "Adsorption of F on the metals, nitrides and oxides that meet in selective deposition, changing the surface"], "definition": "The energy of the slab with one adsorbate, less those of the relaxed clean slab and the free adsorbate, so that a negative one means binding. It has no zero-point, thermal or spin–orbit term.", "method": "Plane-wave PAW DFT, with a dipole correction and Gaussian smearing of 0.2 eV, extrapolated to none. r²SCAN+rVV10 relaxed the slabs at a cutoff of 570 eV with a Γ-centred 3×3 mesh. rev-vdW-DF2, vdW-DF2 and RPBE each relaxed the lowest structure and its references again, with no search of its own (so a looser form may be lower in it) and with the slab scaled to its own lattice, at 510 eV (570 for vdW-DF2). The free adsorbate is in a box, at Γ with 0.01 eV of smearing. The DFT code's cutoffs are the middle of a smooth edge, and its single points have its search for lower electronic states. The slab's runs have no spin, and that with the adsorbate was tested for a magnetic state.", "slab": "The slab was cut from the bulk crystal, with 4 atomic layers. The lowest 2 are held at the bulk's places. Its cell has 64 Mo, and one adsorbate on one side, which is 0.89 per nm².", "search": "The learned potential PET-MAD with D3 and another learned potential proposed poses from 128 starts and 20 further moves. DFT took a few steps in 6 trials, and went on to relax 2. The search didn't look for reactions with the surface or for sites beneath it, which may lie lower. Starts were put in contact, so a barrier may lie between the gas and a structure here.", "known_errors": "Against 21 measured energies of atoms, CH₃, CO and NO on late transition metals, most at a higher coverage than ours, r²SCAN+rVV10 failed our check. It missed them by 0.55 eV on average (23% of their mean), always binding too strongly, and changes between like cases by 0.14 eV (38%). The other methods' errors in the energies were 20% in rev-vdW-DF2, 8% in vdW-DF2 and 8% in RPBE. For CO and NO alone r²SCAN+rVV10's error was 51%, and it put CO on another site on 4 of 5 metals where it is measured on top. None of those adsorbates had F. Against the RPA on its own structures, on Cu, Ru, Mo and TiN, r²SCAN+rVV10 bound molecules more strongly by 0.42 eV on average (44%, in 38 cases), and atoms and radicals by 0.45 eV (12%, in 17). rev-vdW-DF2 did so by 21% and 13%. In 70 random cases, two searches that were at least as thorough as this one differed by over 0.05 eV in five (by up to 1.2 eV, or about 50%), and in a sixth only one of them found a minimum with the molecule whole. So a lower structure is missed in a few per cent or more. In 25 cases, 1.3 to 2 times the area moved the energy by 0.02 eV on average (1%), and 0.19 at most. On ten metallic faces two more held layers moved CO's and O's energies by 0.06 eV on average (2%), and by 0.13 at most.", "adsorption_energy_eV": {"r²SCAN+rVV10": -5.15, "rev-vdW-DF2": -5.19, "vdW-DF2": -4.98, "RPBE": -4.66}, "the_same_from_half_of_F2_eV": {"r²SCAN+rVV10": -4.29, "rev-vdW-DF2": -4.01, "vdW-DF2": -4.06, "RPBE": -3.67}, "in_r²SCAN+rVV10": {"geometry": {"about": "A bond here is a distance within 0.4 Å of the sum of two covalent radii, or 0.3 Å with H.", "binding": "It is bonded to 3 Mo of the surface, in a hollow with no atom of the next layer beneath it.", "bonds_to_the_surface": {"adsorbate F to surface Mo": {"ang": [2.13, 2.29, 2.29], "bond_index_ICOBI": [0.26, 0.17, 0.17]}}, "height_of_its_lowest_F_over_the_outermost_Mo_ang": 1.48, "largest_move_in_the_slab_but_for_H_ang": {"Mo": 0.09}, "shortest_distance_to_its_periodic_images_ang": 10.89}, "parts_of_the_energy_eV": {"straining_the_slab": 0.1, "joining_the_two_in_those_shapes": -5.25}, "rVV10's_term_within_the_whole_eV": -0.08, "bader_charges_e": {"net_on_the_adsorbate's_atoms": -0.75, "at_its_closest_bonds_before_and_after": {"surface Mo": [-0.07, 0.2]}}, "work_function_clean_and_covered_eV": [4.74, 4.74], "d_band_centre_of_the_clean_site_from_the_fermi_level_eV": {"Mo": -0.22}, "moments_muB": {"free_adsorbate": 1.0, "clean_slab": 0.0, "slab_with_the_adsorbate": 0.0, "of_which_on_the_adsorbate_by_hirshfeld": 0.0}, "vibrations": {"about": "Harmonic and unscaled. The slab is fixed but for atoms bonded to the adsorbate (unless 6.5 or more times as heavy as their partner), so some modes are partly the slab's. The zero-point change is with all of it fixed. The adsorbed list has only modes with over 12% of their kinetic energy on the adsorbate. Modes against the surface are rough, and those under 100 cm⁻¹ aren't listed.", "adsorbed_per_cm": [399], "change_of_zero_point_energy_on_adsorption_eV": 0.05}, "other_relaxed_structures": [{"binding": "It is bonded to 2 Mo of the surface.", "closest_bonds": ["adsorbate F to surface Mo, 2.12 Å", "adsorbate F to surface Mo, 2.12 Å"], "energy_from_the_same_zero_eV": -5.09}], "structure": {"about": "In Å, from the slab's nearest atom, with z along the outward normal.", "cell_ang": [[10.891, 0.0, 0.0], [-3.63, 10.268, 0.0], [0.0, 0.0, 24.0]], "adsorbate": ["F -1.27 0.90 1.46"], "nearest_atoms_of_the_slab": ["Mo 0.00 0.00 0.00", "Mo -1.01 2.65 0.01", "Mo -2.84 0.07 0.01", "Mo -3.77 2.67 -0.03", "Mo -1.89 1.33 -2.14", "Mo 1.76 2.63 -0.04", "Mo -1.89 -2.54 -0.04", "Mo 0.83 1.33 -2.14", "Mo -0.98 -1.23 -2.14", "Mo 0.82 -2.50 -0.02"]}}, "as_the_other_functionals_relaxed_it": {"rev-vdW-DF2": {"lattice_longer_by_percent": 0.1, "bond_from_its_F_to_Mo_ang": 2.14}, "vdW-DF2": {"lattice_longer_by_percent": 2.7, "bond_from_its_F_to_Mo_ang": 2.18}, "RPBE": {"lattice_longer_by_percent": 1.0, "bond_from_its_F_to_Mo_ang": 2.15}}, "orbital_levels_from_the_vacuum_eV": {"about": "An empty level within 1.2 eV of the vacuum is left out.", "r²SCAN+rVV10": {"free_adsorbate": {"highest_filled": -10.74, "lowest_empty": -8.07}}}, "runs_below": "They are those on the slab with its adsorbate, and any that ran out of memory. The references' had like inputs, and are left out with their warnings. The first steps were stopped after six on purpose, which the DFT code can call a failure.", "run_times": ["relaxations with a learned potential, and not DFT, 2 runs (65 atoms): 1 to 3 s each on one shared H100.", "anneals by molecular dynamics, and relaxations with a learned potential, and not DFT (65 atoms): 24 s on one shared H100.", "search for poses with the learned potential PET-MAD-S 1.6.0 and D3 (65 atoms): 239 s on 16 vCPUs (AMD EPYC).", "r²SCAN+rVV10 first steps from several poses in the DFT code, 2 runs (65 atoms): 539 to 606 s each on 8 vCPUs (AMD EPYC).", "r²SCAN+rVV10 forces at displaced structures, for vibrations, in the DFT code (65 atoms): 1,896 s on 8 vCPUs (AMD EPYC).", "r²SCAN+rVV10 single point (65 atoms): 570 s on 16 vCPUs (AMD EPYC).", "r²SCAN+rVV10 single point (65 atoms): 195 s on 8 vCPUs (AMD EPYC).", "rev-vdW-DF2 relaxation (65 atoms): 100 s on 8 vCPUs (AMD EPYC).", "rev-vdW-DF2 single point (65 atoms): 71 s on 8 vCPUs (AMD EPYC).", "vdW-DF2 relaxation (65 atoms): 150 s on 8 vCPUs (AMD EPYC).", "vdW-DF2 single point (65 atoms): 76 s on 8 vCPUs (AMD EPYC).", "RPBE relaxation (65 atoms): 164 s on 8 vCPUs (AMD EPYC).", "RPBE single point (65 atoms): 59 s on 8 vCPUs (AMD EPYC)."]}